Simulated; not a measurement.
{"formula": "BaLa2CoS5", "space_group": "I4/mcm", "property": "magnetic ground state among collinear orders", "method": {"name": "r²SCAN", "program": "dft", "known_error": "On insulators without a U in our tests, it told rightly whether a magnet has a net moment or is an antiferromagnet in 124 of 135, missed measured ordered moments by 0.4 μB on average, and gave an order to 9 of 22 that really have none. Its competing phases and elements may have used any of our builds. Put on one zero, their energies agreed within 0.13 meV per atom in nine of ten, but about one magnetic run in fifty ended in another state."}, "notes": ["The moments are spins alone, and a site's is that within a sphere whose radius is about 0.4 of its atom's shortest bond.", "A label such as S2 counts that element's sites, in the structure's order."], "caution": "Some of these results are doubtful; see the notes after them.", "structure": {"cell": {"a": 7.985, "c": 13.603}, "sites": [["Ba", "4a", 0, 0, 0.25], ["La", "8h", 0.1643, 0.6643, 0], ["Co", "4b", 0, 0.5, 0.25], ["S", "4c", 0, 0, 0], ["S", "16l", 0.147, 0.647, 0.3624]], "relaxed_in": "r²SCAN", "starting_structure": "a measured one from the Crystallography Open Database"}, "values": {"magnetic_order": "antiferromagnetic", "kind_of_order_is_decided_in_this_method": true, "net_moment_μB_per_formula_unit": 0.0, "site_moments_μB": {"Co": [2.26, -2.26], "S2": [0.06, -0.06]}, "list_of_orders": [{"order": "the ground state's order (spins opposed in all of the Co–Co pairs at 5.65 Å and all at 6.80 Å)", "energy_meV_per_magnetic_atom": -11.6}, {"order": "spins opposed in half of the Co–Co pairs at 5.65 Å and all at 6.80 Å", "energy_meV_per_magnetic_atom": -7.6}, {"order": "spins opposed in all of the Co–Co pairs at 5.65 Å and none at 6.80 Å", "energy_meV_per_magnetic_atom": -6.5}, {"order": "spins opposed in half of the Co–Co pairs at 5.65 Å and half at 6.80 Å", "energy_meV_per_magnetic_atom": -5.8}, {"order": "parallel spins", "energy_meV_per_magnetic_atom": 0}]}, "ground_state": {"method": "r²SCAN", "program": "dft", "energy_above_hull_meV_per_atom": 0}, "notes_on_the_results": {"notes": ["By their coarse meshes of k-points, the list's energies can be several meV off.", "Spins are opposed in all of the Co–Co pairs at 5.65 Å and in all at 6.80 Å. The spins form alternating (101) layers, 3.4 Å apart.", "This is the lowest state found from eight collinear starts. The list's distances and energies, per Co, are from rougher runs with fewer k-points, on the structure relaxed from parallel spins. With the full k-points, and relaxed only where that promised a gain, this state lies 11.6 meV per Co below parallel spins. Relaxing this order promised next to no gain, so its structure is the one to which the parallel start relaxed. The list leaves out further states, from −4.4 up.", "Without a U, the gap in r²SCAN of a compound with moments on an open d shell can be several times too narrow."]}}